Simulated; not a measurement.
{"formula": "Pd14CuTe", "space_group": "Amm2", "property": "orbital make-up of the electronic states", "method": {"name": "r²SCAN, with Löwdin's projections of the states", "program": "our DFT code", "known_error": "In our tests on 61 crystals, our DFT code and VASP agreed within 0.05 eV on a centre and 1 point on a share nine times in ten, but another choice of orbitals often changes a share by 10 to 60% of itself, and typically moves a centre by 0.1 eV, or by 0.3 for an early metal's d and 0.7 for a metal's p."}, "notes": ["Our DFT code projects the states on free atoms' orbitals, made orthogonal by Löwdin's method, and our own script averages over energy, so counts and shares are approximate.", "A shell's centre is the mean energy of the middle 80% of its filled states, over all its element's atoms, and its marks are the means around their 10% and 90% points. Its count includes its share of the bonds, so a formally empty shell has one too.", "Energies are from the Fermi level, and states are counted down to −12 eV, or −17 for Te 5s and Te 5p. A shell may have gaps between its marks, so its centre is a mean and needn't be a level. Weight in a distant band can pull a mark far out, and the centre too.", "Densities of states are of both spins, and are converged to about 5%, except beside narrow peaks and in dips. Those at the Fermi level are averaged over about 0.1 eV, so beside a steep edge they take in its tail.", "The rest of the states lies in shells that aren't named, such as most elements' outer s, or in no orbital, as between the atoms. Most metals' empty p shells aren't projected on, so their neighbours' counts and shares take in part of that weight.", "These states are calculated without spin–orbit coupling, which would split Te 5p."], "caution": "The crystal's structure or ground state is in some doubt; see the notes after the results.", "structure": {"cell": {"a": 9.067, "b": 5.647, "c": 9.466}, "sites": [["Pd", "2a", 0, 0, 0], ["Pd", "2a", 0, 0, 0.4971], ["Pd", "4c", 0.2435, 0, 0.6733], ["Pd", "4c", 0.2497, 0, 0.1773], ["Pd", "4d", 0, 0.2493, 0.25], ["Pd", "4e", 0.5, 0.2476, 0.6128], ["Pd", "8f", 0.2565, 0.2487, 0.4248], ["Cu", "2b", 0.5, 0, 0.3564], ["Te", "2b", 0.5, 0, 0.8598]], "relaxed_in": "r²SCAN", "starting_structure": "a calculated one from the Alexandria database"}, "values": {"filled_shells": {"Pd 4d": {"electrons_per_atom": 9.3, "centre_eV": -2.51, "lower_mark_eV": -4.5, "upper_mark_eV": -0.5}, "Cu 3d": {"electrons_per_atom": 9.8, "centre_eV": -2.18, "lower_mark_eV": -3.7, "upper_mark_eV": -1.0}, "Te 5s": {"electrons_per_atom": 1.7, "centre_eV": -12.77, "lower_mark_eV": -13.6, "upper_mark_eV": -3.8}, "Te 5p": {"electrons_per_atom": 3.7, "centre_eV": -5.78, "lower_mark_eV": -7.0, "upper_mark_eV": -1.8}}, "states_at_the_fermi_level_per_eV_per_atom": 1.15, "mean_states_per_eV_per_atom_in_ranges_from_the_fermi_level": {"−1.5 to 0 eV": 1.74, "−0.3 to 0 eV": 1.58, "0 to 0.3 eV": 0.84, "0 to 1.5 eV": 0.41}, "shares_at_the_fermi_level_percent": {"Pd 4d": 90, "Te 5p": 3, "Cu 3d": 1, "the rest": 6}, "states_at_the_fermi_level_per_eV_per_atom_of_its_element": {"Pd 4d": 1.19, "Cu 3d": 0.18, "Te 5s": 0.09, "Te 5p": 0.47}}, "ground_state": {"method": "r²SCAN", "program": "our DFT code", "energy_above_hull_meV_per_atom": 35, "magnetic_order": "ferromagnetic", "kind_of_order_is_decided_in_this_method": false}, "notes_on_the_results": {"notes": ["Within 1.5 eV of the Fermi level the density of states, per eV and atom and averaged over about 0.1 eV, is highest (1.95) at −0.45 eV. Within 1.5 eV of the Fermi level it is lowest (0.24) at +0.90 eV.", "The remaining notes are on the crystal's structure and ground state.", "The magnetic order is undecided, since the lowest states are too close to rank with confidence. DFT often gives a metal weak moments that the real one lacks, so this one's may not be real."]}, "run_times": {"this_property": ["Our DFT code, r²SCAN single point with density of states (16 atoms, 256 k-points, 1,568-point k-mesh for the density of states, spin-polarised): 8.2 min on 16 vCPUs (Intel Xeon)."]}}